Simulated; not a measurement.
{"formula": "Ti3O3N2", "space_group": "Cmcm", "property": "pair of antisites", "of": {"defect": "N and O on each other's sites", "charge": 0}, "method": {"name": "r²SCAN supercell, relaxed in a fixed cell", "program": "dft", "known_error": "It wasn't checked against measurement; in our tests larger cells changed it by up to 0.52 eV, and may change it by more where the two atoms aren't neighbours or leave their sites."}, "notes": ["Two nearby atoms of unlike elements, from among N and O, were exchanged in a supercell of 96 atoms that repeats every 10.5 Å, and all atoms were relaxed in the fixed cell.", "Only the neutral defect was calculated, though in a crystal with a gap a charged one may cost less.", "An element's sites are numbered in the order in which the structure lists them.", "The remaining notes are on the crystal's structure and ground state.", "The gap in r²SCAN is typically 20 to 30% too narrow, by our tests."], "values": {"energy_to_exchange_two_nearby_atoms_eV": -0.17}, "structure": {"cell": {"a": 3.814, "b": 9.749, "c": 9.833}, "sites": [["Ti", "4c", 0, 0.1992, 0.25], ["Ti", "8f", 0, 0.1433, 0.5528], ["O", "4c", 0, 0.7511, 0.25], ["O", "8f", 0, 0.0449, 0.118], ["N", "8f", 0, 0.3071, 0.0772]], "relaxed_in": "r²SCAN", "starting_structure": "a calculated one from the Materials Project"}, "ground_state": {"method": "r²SCAN", "program": "dft", "energy_above_hull_meV_per_atom": 14, "magnetic_order": "none"}, "notes_on_the_results": {"notes": ["The cheapest pair is N–O1 (2.61 Å), whose exchange takes −0.17 eV. Since that is below zero, the crystal is lower with some atoms exchanged than in this order.", "The mean distance to the atoms that were nearest to each site goes from 2.00 to 2.06 Å with O on N's site (4 Ti) and from 2.08 to 2.02 Å with N on O1's site (4 Ti, which end at 1.92 to 2.13 Å).", "The crystal's gap in r²SCAN is 1.86 eV, and the swap leaves no level deep in it, and no free electrons or holes.", "A learned potential (PET-OMat) gave DFT its first guesses, and found no other low minimum by pushing the atoms around this pair, leaving aside any in which it goes back. Also relaxed: N–O2 (2.59 Å), 0.49 eV higher. The relaxation kept any symmetry that the pair has, which may be all that stops its atoms from going back."]}, "run_times": {"this_property": ["The learned potential PET-OMat, relaxations of a supercell with an antisite pair (96 atoms, 2 defect positions): 51 s on 16 vCPUs (Intel Xeon).", "r²SCAN relaxation in a fixed cell, 3 runs (96 atoms, 8 k-points): from 35 s (4 steps) to 42 s (5 steps) on 16 vCPUs (AMD EPYC), summing to 1.9 min.", "r²SCAN single point, 5 runs (96 atoms): from 45 s (8 k-points, spin-polarised) to 53 s (18 k-points) on 16 vCPUs (AMD EPYC), summing to 4.1 min.", "r²SCAN single point, 2 runs (16 atoms): 10 s (48 k-points) and 17 s (108 k-points) on 4 vCPUs (AMD EPYC).", "Together these used 1.9 vCPU-hours.", "Its runs, timed or not, include those on the perfect crystal."]}}